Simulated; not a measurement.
{"formula": "Sc2Ge2O7", "space_group": "Fd-3m", "property": "Seebeck coefficient against doping and temperature", "of": {"carriers": "holes"}, "method": {"name": "Boltzmann equation at a constant relaxation time, on r²SCAN's bands with spin–orbit coupling", "program": "The DFT code and BoltzTraP2 26.3.1", "known_error": "In our only tests with gaps over 1 eV in r²SCAN, on three oxides and TiCoSb, whose gaps reach 2.2 eV, it fell short of all 14 measured coefficients, typically by a third."}, "notes": ["BoltzTraP2 interpolated the bands from 69 k-points that symmetry leaves distinct, and misses further points near the edges by about 2 meV.", "Each mass is that of one parabolic band with as many holes and the same conductivity or Seebeck coefficient.", "While one sign of carrier conducts, the coefficient depends on how the relaxation time changes with energy, and not on its length. The second set of values has scattering in proportion to the density of states, which in doped crystals missed measurements by more, nearly always falling short, and sometimes had the wrong sign.", "Doping only moves the Fermi level in the static crystal's bands, which is crude at 10²¹ per cm³. Phonon drag and polarons are left out, and whether the crystal can be so doped or so heated isn't calculated.", "The remaining notes are on the crystal's structure and ground state.", "The gap in r²SCAN is typically 20 to 30% too narrow, by our tests."], "caution": "Some of these results are doubtful; see the notes after them.", "values": {"net_doping_per_cm3": [1e+18, 1e+19, 1e+20, 1e+21], "seebeck_coefficient_microvolt_per_K": {"300 K": [770, 572, 374, 182], "600 K": [831, 632, 434, 236], "900 K": [857, 659, 461, 262]}, "seebeck_coefficient_with_scattering_by_density_of_states_microvolt_per_K": {"300 K": [742, 544, 348, 168], "600 K": [821, 623, 424, 229], "900 K": [857, 659, 460, 263]}, "conductivity_over_relaxation_time_1e18_per_ohm_m_s": {"300 K": [0.012, 0.12, 1.2, 12], "600 K": [0.01, 0.1, 1.0, 10], "900 K": [0.0091, 0.091, 0.91, 8.8]}, "fermi_level_below_the_valence_band_top_eV": {"300 K": [-0.17, -0.12, -0.05, 0.01], "600 K": [-0.4, -0.28, -0.16, -0.03], "900 K": [-0.63, -0.46, -0.28, -0.09]}, "conductivity_mass_in_electron_masses": {"300 K": [2.3, 2.3, 2.3, 2.4], "600 K": [2.7, 2.7, 2.7, 2.8], "900 K": [3.1, 3.1, 3.1, 3.2]}, "seebeck_mass_in_electron_masses": {"300 K": [8.5, 8.6, 8.5, 8.2], "600 K": [6.8, 6.8, 6.8, 6.5], "900 K": [5.6, 5.6, 5.6, 5.4]}, "highest_power_factor_over_relaxation_time_1e10_W_per_m_K2_s": {"300 K": 38, "600 K": 56, "900 K": 60}, "doping_at_that_power_factor_per_cm3": {"300 K": 1e+21, "600 K": 1e+21, "900 K": 1e+21}, "seebeck_coefficient_at_that_power_factor_microvolt_per_K": {"300 K": 182, "600 K": 236, "900 K": 262}, "gap_of_these_bands_eV": 4.26}, "structure": {"origin_choice": 2, "cell": {"a": 9.607}, "sites": [["Sc", "16c", 0, 0, 0], ["Ge", "16d", 0.5, 0.5, 0.5], ["O", "8a", 0.125, 0.125, 0.125], ["O", "48f", 0.4181, 0.125, 0.125]], "relaxed_in": "r²SCAN", "starting_structure": "a calculated one from the Materials Project"}, "ground_state": {"method": "r²SCAN", "program": "dft", "energy_above_hull_meV_per_atom": 0, "magnetic_order": "none"}, "notes_on_the_results": {"notes": ["The bands have a gap of 4.26 eV, against a gap of 4.26 eV without spin–orbit coupling.", "Within 0.3 eV of their top, the valence bands have maxima at a point near k = (0.69, 0.69, 0) (12 valleys), at X (one valley, 0.04 eV lower), at Γ (one valley, 0.11 eV lower) and at Γ (one valley, shared by 2 bands, 0.13 eV lower). Here k is in the reciprocal axes of the conventional cell. Valleys with a barrier of under 15 meV between them count as one.", "The highest power factor is sought among the dopings of 10¹⁷ to 10²¹ per cm³ that give the coefficient the carriers' own sign, and leave the Fermi level within 0.5 eV of the gap. At 300, 600 and 900 K it is still rising at one of those limits."]}, "run_times": {"this_property": ["r²SCAN+SOC single point with band energies (22 atoms, 4×4×4 k-mesh, bands at 16 k-points): 21 s on 4 vCPUs (AMD EPYC 9R45).", "r²SCAN+SOC single point with band energies, 2 runs (22 atoms, 4×4×4 k-mesh): 15 s (bands at 8 k-points) and 38 s (bands at 77 k-points) on 16 vCPUs (AMD EPYC).", "BoltzTraP2, band interpolation and Boltzmann transport (22 atoms, 20 bands, 69 irreducible k-points): 8 s on 4 vCPUs (Intel Xeon).", "BoltzTraP2, band interpolation and search for valleys (22 atoms, 20 bands, 69 irreducible k-points): 3 s on 4 vCPUs (Intel Xeon).", "Together these used 16 vCPU-minutes."]}}